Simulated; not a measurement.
{"property": "migration barrier of a dopant or an impurity", "host": "Ta", "host_structure": "bcc", "guest": "Cu", "defect": "Cu on a site of Ta, paired with a vacancy of Ta", "definition": "The highest point of the lowest path that was found on which the guest can travel without end in at least one direction, counted from the defect's lowest form (a form is a relaxed local minimum). As for diffusion in equilibrium, the path needn't pass through that form, though a guest that starts there has to get out of it first. Only paths on which the vacancy stays within 4.7 Å of the guest's site count, so the path has any way that the vacancy needs round the guest as well as their exchange. It leaves out the energy to form the vacancy.", "method": "Plane-wave PAW DFT in our DFT code, on the host's r²SCAN lattice, with the supercell fixed and all atoms free. Forms were relaxed from many starts and joined by climbing-image elastic bands, in r²SCAN at 420 eV, in 128 sites with 2×2×2 k-points. In all it took 10 relaxations and 12 bands in r²SCAN. r²SCAN's barrier is from single points on the deciding structures, at 520 eV with 4×4×4 k-points. It has no spin polarisation. There is no zero-point, thermal, spin–orbit or added dispersion term.", "known_errors": "r²SCAN missed 10 measured activation energies of solutes in Cu and Al by 0.23 eV on average (at worst 0.56 too low). No other host was checked. The search can miss a lower form or path. A second one, with other random starts and twice the effort, moved 3 of 97 barriers by over 0.1 eV. VASP, on the same structures, came within 0.02 eV of 18 r²SCAN barriers of closed-shell defects in hosts with a gap, on average, and 0.11 at worst.", "migration_barrier_eV": {"r2SCAN": 1.16}, "r2SCAN_barrier_is_for_travel": "in all three dimensions", "highest_hop_in_which_the_guest_moves": {"top_over_the_lowest_form_eV": {"r2SCAN": 1.16}, "top_over_its_own_lower_end_in_r2SCAN_as_relaxed_eV": 0.81}, "diffusion_by_thermal_vacancies": {"about": "The activation energy is the formation energy, less the binding (positive if they attract), plus the migration barrier, all in r²SCAN.", "r2SCAN_vacancy_formation_eV": 3.05, "r2SCAN_binding_of_the_lowest_pair_eV": 0.36, "r2SCAN_activation_energy_eV": 3.84}, "directions": {"about": "These are r²SCAN's as relaxed, and those by extent count from form A. Directions and planes are in the conventional cell, and stand for their equivalents, which together may span more dimensions than one path does. All but the lowest had a lighter search, and so are upper bounds.", "r2SCAN_barriers_by_extent_of_travel_eV": {"in all three dimensions": 1.19}}, "path": {"about": "Structures and energies here are r²SCAN's as relaxed, before the final single points, and energies count from form A. A letter stands for all of a form's copies by symmetry, and a hop may be taken either way. Up to five of the lowest forms are listed, with those on the path. Other atoms than those named may lie well off their sites.", "forms": {"A": {"r2SCAN_energy_eV": 0.0, "is": "Cu on a site of Ta, with a site of Ta empty 3.3 Å from its own. Nearest to the guest are 8 Ta at 2.81 to 2.83 Å and 5 Ta at 3.24 to 3.29 Å."}, "B": {"r2SCAN_energy_eV": 0.38, "is": "Cu on a site of Ta, with a site of Ta empty 2.9 Å from its own. Nearest to the guest are 7 Ta at 2.81 to 2.87 Å and 6 Ta at 3.24 to 3.29 Å."}, "C": {"r2SCAN_energy_eV": 0.42, "is": "Cu on a site of Ta, with a site of Ta empty 4.7 Å from its own. Nearest to the guest are 8 Ta at 2.83 to 2.90 Å and 6 Ta at 3.29 to 3.35 Å."}}, "hops": [{"hop": 1, "between": ["B", "A"], "largest_moves": "Ta by 2.5 Å", "r2SCAN_energies_along_it_eV": [0.38, 0.52, 0.82, 0.96, 0.74, 0.26, 0.0]}, {"hop": 2, "between": ["B", "B"], "largest_moves": "Cu by 3.0 Å", "r2SCAN_energies_along_it_eV": [0.38, 0.6, 1.02, 1.19, 1.15, 0.82, 0.53, 0.38], "is_the_highest": true}], "a_sequence_of_hops_that_repeats": [1, 2, 1], "at_the_highest_saddle": "Nearest to the guest are 6 Ta at 2.74 Å."}, "r2SCAN_as_relaxed_by_sites_in_the_supercell_eV": {"128": 1.19}, "structures": {"about": "The cells are the host's r²SCAN ones. The atoms are those within 4.5 Å of the guest, in Å from it, as r²SCAN relaxed them. The saddle needn't lie beside the lowest form.", "space_group": "Im-3m (229)", "conventional_cell_ang": [[3.305, 0.0, 0.0], [0.0, 3.305, 0.0], [0.0, 0.0, 3.305]], "supercell_ang": [[0.0, 13.219, 0.0], [13.219, 0.0, 0.0], [0.0, 0.0, -13.219]], "lowest_form": ["Cu 0.00 0.00 0.00", "Ta -1.57 -1.65 1.65", "Ta -1.57 -1.65 -1.65", "Ta -1.57 1.65 -1.65", "Ta -1.57 1.65 1.65", "Ta 1.79 -1.55 1.55", "Ta 1.79 -1.55 -1.55", "Ta 1.79 1.55 -1.55", "Ta 1.79 1.55 1.55", "Ta -3.24 0.00 0.00", "Ta 0.08 -3.29 0.00", "Ta 0.08 0.00 -3.29", "Ta 0.08 0.00 3.29", "Ta 0.08 3.29 0.00"], "highest_saddle": ["Cu 0.00 0.00 0.00", "Ta -2.52 0.77 -0.77", "Ta 0.77 0.77 2.52", "Ta -0.77 2.52 0.77", "Ta -0.77 -0.77 -2.52", "Ta 0.77 -2.52 -0.77", "Ta 2.52 -0.77 0.77", "Ta -2.37 0.73 2.37", "Ta 0.73 -2.37 2.37", "Ta 2.37 2.37 0.73", "Ta 2.37 -0.73 -2.37", "Ta -2.37 -2.37 -0.73", "Ta -0.73 2.37 -2.37", "Ta -2.41 -2.41 2.41", "Ta 2.41 2.41 -2.41", "Ta -0.82 -0.82 4.21", "Ta -0.82 -4.21 0.82", "Ta 4.21 0.82 -0.82", "Ta -4.21 -0.82 0.82", "Ta 0.82 4.21 -0.82", "Ta 0.82 0.82 -4.21"]}, "warnings_in_any_run_including_those_set_aside": {"cutoff_below_recommended": "The cutoff of 420 eV is below the recommended 500 eV.", "neb_end_point": "The first end point is at least 0.039 eV higher than another geometry on the same side of the energy maximum, so the barrier from this end point is underestimated."}, "run_times": ["a stretch of the search, which is many r²SCAN relaxations and elastic bands, in our DFT code, 2 runs (127 atoms): 3,106 to 6,024 s each on 32 vCPUs (AMD EPYC).", "r²SCAN single point, at the higher cutoff and on the finer mesh, in our DFT code, 3 runs (127 atoms): 490 to 654 s each on 16 vCPUs (AMD EPYC).", "r²SCAN relaxation and single point of a cell without the pair, in our DFT code, 3 runs (127 to 128 atoms): 562 to 842 s each on 16 vCPUs (AMD EPYC)."]}